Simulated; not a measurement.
{"formula": "Ba2VN3", "space_group": "Cmce", "property": "electric field gradients and quadrupole couplings", "method": {"name": "r²SCAN", "program": "dft", "known_error": "In our tests on 74 crystals, 83 quadrupole couplings of various elements lay typically 10% from the measured ones, and within 25% four times in five, though small ones can be far off."}, "notes": ["The gradients are for atoms at rest. Vzz is the tensor's principal value of largest size. A coupling is the size of eQVzz/h, for the isotope's tabulated quadrupole moment Q (Stone, IAEA, INDC(NDS)-0833, 2021). A site's number counts its element's sites in the structure's order.", "The remaining notes are on the crystal's structure and ground state.", "The gap in r²SCAN is typically 20 to 30% too narrow, by our tests."], "caution": "Some of these results are doubtful; see the notes after them.", "structure": {"cell": {"a": 5.885, "b": 11.576, "c": 12.998}, "sites": [["Ba", "8f", 0, 0.0558, 0.1456], ["Ba", "8f", 0, 0.1411, 0.5775], ["V", "8f", 0, 0.245, 0.3321], ["N", "8e", 0.25, 0.277, 0.25], ["N", "8f", 0, 0.0961, 0.3658], ["N", "8f", 0, 0.1665, 0.9426]], "relaxed_in": "r²SCAN", "starting_structure": "a calculated one from the Materials Project"}, "values": {"sites": {"Ba1": {"Vzz_1e21_V_per_m2": -8.79, "asymmetry": 0.56, "isotope": "137Ba", "quadrupole_coupling_size_MHz": 50.1, "highest_NQR_line_MHz": 26.3}, "Ba2": {"Vzz_1e21_V_per_m2": -10.6, "asymmetry": 0.47, "isotope": "137Ba", "quadrupole_coupling_size_MHz": 60.4, "highest_NQR_line_MHz": 31.3}, "V": {"Vzz_1e21_V_per_m2": 2.75, "asymmetry": 0.56, "Vzz_axis": "along a", "isotope": "51V", "quadrupole_coupling_size_MHz": 3.46, "highest_NQR_line_MHz": 0.716}, "N1": {"Vzz_1e21_V_per_m2": -2.0, "asymmetry": 0.29, "isotope": "14N", "quadrupole_coupling_size_MHz": 0.989, "highest_NQR_line_MHz": 0.813}, "N2": {"Vzz_1e21_V_per_m2": 2.15, "asymmetry": 0.87, "isotope": "14N", "quadrupole_coupling_size_MHz": 1.06, "highest_NQR_line_MHz": 1.03}, "N3": {"Vzz_1e21_V_per_m2": 1.97, "asymmetry": 0.8, "isotope": "14N", "quadrupole_coupling_size_MHz": 0.974, "highest_NQR_line_MHz": 0.926}}}, "ground_state": {"method": "r²SCAN", "program": "dft", "energy_above_hull_meV_per_atom": 0, "magnetic_order": "none"}, "notes_on_the_results": {"notes": ["By Löwdin's projections, V's d orbitals hold 3.54 electrons, and dxy + dx²−y² − (dxz + dyz)/2 − dz² is +0.15, with z along the axis of Vzz. These counts move charge from anions to cations, so they compare only between sites with like neighbours, and to about 0.03 electron. A positive imbalance makes Vzz more positive, but uneven p orbitals, which aren't counted, often outweigh it.", "Where the asymmetry is near 1, Vzz's sign and axis say little."]}, "run_times": {"this_property": ["r²SCAN single point with electric field gradients (24 atoms, 120 k-points): 9 s on 16 vCPUs (AMD EPYC).", "r²SCAN single point (24 atoms, 120 k-points): 17 s on 16 vCPUs (AMD EPYC).", "Together these used 6.9 vCPU-minutes."]}}